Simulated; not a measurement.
{"formula": "In3SnS6", "space_group": "P2_1/m", "property": "band gap", "method": {"name": "HSE06, without phonons or spin–orbit coupling, but for the values that name the coupling", "program": "dft", "known_error": "In our tests HSE06 closed several narrow gaps, of up to 0.3 eV, and an optical one of 0.75 eV. A zero can also be false where the real crystal has a lower symmetry."}, "notes": ["The calculation keeps the crystal's symmetry, so it could miss a gap that needs orbitals or charges to order, or atoms to pair."], "caution": "The crystal's structure or ground state is in some doubt; see the notes after the results.", "structure": {"cell": {"a": 11.17, "b": 3.737, "c": 11.362, "beta": 114.31}, "sites": [["In", "2e", 0.0662, 0.25, 0.1724], ["In", "2e", 0.3163, 0.25, 0.8975], ["In", "2e", 0.7906, 0.25, 0.5238], ["Sn", "2e", 0.4709, 0.25, 0.2732], ["S", "2e", 0.0467, 0.25, 0.3931], ["S", "2e", 0.1043, 0.25, 0.9406], ["S", "2e", 0.4093, 0.25, 0.5551], ["S", "2e", 0.5733, 0.25, 0.9206], ["S", "2e", 0.7141, 0.25, 0.264], ["S", "2e", 0.7535, 0.25, 0.7378]], "relaxed_in": "r²SCAN+rVV10", "starting_structure": "a calculated one from the Alexandria database"}, "values": {"band_gap_eV": 0.0, "band_gap_with_spin_orbit_eV": 0.0}, "ground_state": {"method": "r²SCAN+rVV10", "program": "dft", "energy_above_hull_meV_per_atom": 87, "band_gap_eV": 0.0, "band_gap_with_spin_orbit_eV": 0.0, "magnetic_order": "none"}, "notes_on_the_results": {"notes": ["When HSE06 is made self-consistent with spin–orbit coupling, there is still no gap.", "The remaining notes are on the crystal's structure and ground state.", "The crystal's strongest bonds, judged by their lengths, formed layers before its relaxation, and now form a three-dimensional network.", "Started from a learned potential's guess instead, DFT relaxes the crystal into another form, with space group P2_1/m and 22.29 Å³ per atom, which is 15 meV per atom lower, and which the energy above the hull doesn't count."]}, "run_times": {"this_property": ["HSE06 single point with band energies (20 atoms, 48 k-points, bands at 10 k-points): 36 s on 32 vCPUs (AMD EPYC).", "r²SCAN+SOC single point with band energies (20 atoms, 70 k-points, with a search for the band edges over many further k-points): 61 s on 16 vCPUs (AMD EPYC).", "HSE06+SOC single point with band energies (20 atoms, 48 k-points, bands at 3 k-points): 9.3 min on 16 vCPUs (AMD EPYC).", "r²SCAN single point (20 atoms, 24 k-points): 15 s on 4 vCPUs (AMD EPYC).", "r²SCAN single point (20 atoms, 210 k-points): 20 s on 16 vCPUs (AMD EPYC).", "r²SCAN single point with band energies (20 atoms, 120 k-points, bands at 165 k-points): 30 s on 16 vCPUs (AMD EPYC).", "Together these used 3.3 vCPU-hours."]}}